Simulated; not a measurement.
{"material": "amorphous Ta₅₉Nb₂₂Zr₁₀Ga₉ oxide", "nominal_atomic_percent": {"Ga": 2.68, "Nb": 6.55, "O": 70.24, "Ta": 17.56, "Zr": 2.98}, "how_its_cells_were_made": "The learned potential PET-MAD-S 1.6 cooled 6 melts of about 100 atoms (starting temperature 3900 to 4400 K) at 85 to 98 K/ps, with its pressure corrected to DFT's, to 45% of their starting temperature, and then to 300 K in a few ps. VASP, in r²SCAN+rVV10 without spin, then relaxed each glass's atoms and volume at 0 K. Springs kept the hot anions from pairing. So fast a quench leaves more disorder than a real glass has, and the composition may really crystallise or unmix.", "cell": "Number 2 of 6. One cell's values scatter about the glass's.", "atoms_in_the_cell": {"Ga": 2, "Nb": 7, "O": 69, "Ta": 17, "Zr": 3}, "structure": {"method": "A learned potential's quench, last relaxed in r²SCAN+rVV10 by our DFT code.", "cubic_cell_side_angstrom": 11.136, "positions_angstrom": {"Ga": [[5.46, 1.17, 0.74], [8.88, 7.08, 6.81]], "Nb": [[8.3, 1.71, 1.49], [7.31, 4.58, 0.76], [8.75, 6.25, 3.6], [0.4, 3.8, 8.5], [6.97, 5.97, 8.78], [1.3, 11.06, 5.28], [1.72, 1.16, 10.49]], "O": [[3.64, 5.65, 9.71], [7.94, 7.48, 8.52], [5.43, 5.63, 7.71], [3.92, 8.52, 10.51], [7.12, 10.95, 5.97], [2.52, 0.93, 6.56], [5.59, 11.12, 10.51], [5.47, 9.06, 7.84], [3.42, 1.84, 9.98], [10.18, 10.65, 7.03], [5.91, 7.1, 10.02], [2.91, 2.45, 4.25], [0.21, 9.83, 4.3], [2.45, 11.13, 3.89], [7.85, 5.13, 10.21], [4.46, 4.43, 3.72], [10.48, 7.81, 7.34], [1.81, 5.72, 3.44], [4.65, 10.52, 2.73], [10.0, 3.61, 7.46], [11.02, 4.19, 10.17], [6.64, 2.43, 11.08], [0.29, 5.74, 1.2], [1.54, 5.15, 8.02], [8.3, 1.45, 7.58], [4.06, 1.86, 1.67], [11.0, 1.21, 5.16], [5.15, 7.76, 1.56], [2.73, 8.2, 3.1], [8.76, 0.84, 10.9], [8.96, 10.69, 4.28], [0.83, 3.18, 2.84], [1.52, 9.64, 6.67], [0.82, 10.77, 9.72], [6.89, 0.61, 1.89], [10.81, 7.67, 2.91], [0.72, 2.15, 0.47], [7.66, 8.28, 6.14], [9.79, 4.49, 3.3], [8.98, 3.41, 0.67], [5.47, 5.06, 0.74], [2.86, 6.36, 1.08], [9.71, 10.06, 1.44], [1.6, 8.5, 8.88], [7.16, 5.44, 4.09], [3.3, 10.54, 8.77], [5.55, 1.84, 4.13], [5.36, 1.17, 7.99], [4.15, 9.84, 5.87], [7.65, 10.42, 9.2], [7.07, 3.36, 8.57], [3.16, 5.19, 5.87], [1.29, 2.13, 8.7], [5.64, 8.35, 4.45], [6.55, 3.55, 5.87], [8.87, 2.42, 5.29], [7.47, 8.95, 0.15], [2.57, 10.94, 0.43], [1.27, 8.45, 0.68], [8.14, 5.37, 7.21], [9.69, 1.8, 2.69], [9.57, 6.39, 5.21], [3.38, 7.35, 7.43], [0.75, 3.83, 5.34], [3.69, 3.43, 7.74], [10.04, 9.09, 9.68], [8.37, 8.14, 3.36], [8.19, 5.89, 1.63], [7.12, 3.28, 2.42]], "Ta": [[3.33, 9.21, 7.42], [2.46, 4.3, 4.44], [6.11, 3.74, 4.04], [3.52, 5.44, 7.79], [6.2, 9.34, 6.04], [4.39, 6.5, 0.1], [4.5, 8.69, 3.0], [3.98, 1.16, 3.37], [2.21, 9.37, 10.54], [8.85, 10.02, 10.76], [9.82, 9.35, 3.18], [1.32, 7.03, 2.12], [3.55, 1.61, 8.03], [10.66, 3.0, 4.16], [8.07, 3.42, 7.02], [11.13, 9.3, 8.11], [8.98, 0.54, 5.91]], "Zr": [[10.9, 3.88, 1.13], [6.01, 9.21, 9.87], [6.94, 1.33, 9.25]]}}, "density": {"method": "The volume that VASP's r²SCAN+rVV10 gave after the learned potential's quench.", "known_error": "It was 4% from the measured density (root mean square) in 45 oxide glasses and dense films.", "g_per_cm3": 6.31}, "thermal_conductivity": {"method": "Calculated by the harmonic theory of Allen and Feldman, in r²SCAN+rVV10 without spin, by our plane-wave PAW DFT code. That relaxed the cell's atoms again at its volume, to 0.003 eV/Å, and found its force constants by perturbation theory, at 500 eV and Γ. They were interpolated to 4×4×4 wavevectors, with the long-ranged forces of the Born charges. A mode's diffusivity sums its couplings to the others by the heat flux, and we gave that sum's delta function a Gaussian's standard deviation of 1.1 meV, which is four spacings of the lower half of the modes. The modes have Bose–Einstein statistics, and the structure is frozen at every temperature. Anharmonicity, the long free paths of sound waves, any electrons' heat and a film's interfaces are left out.", "known_error": "It usually reads low, and it failed its check on films. For about 55 bulk oxide glasses at room temperature, it gave a median 0.8 of the measured value, and 0.65 to 1.1 for eight in ten. About a quarter of those were measured as diffusivities, which we multiplied by our own heat capacities. For 19 oxide and nitride films the median was 0.8 too, but that range was 0.5 to 1.6, and it predicted the changes between one laboratory's films no better than assuming none. In–Zn and In–Ga–Zn oxides read 0.45 to 0.75, and no oxide of Hf or Zr could be checked. Other temperatures are nearly unchecked, and the cold values can be much lower still, as Si₃N₄'s was at 100 K.", "at_300_k_w_per_m_k": 0.689, "along_x_y_and_z_at_300_k_w_per_m_k": [0.65, 0.731, 0.687], "by_temperature_w_per_m_k": {"100 K": 0.377, "150 K": 0.5, "200 K": 0.585, "250 K": 0.645, "300 K": 0.689, "400 K": 0.748, "500 K": 0.782, "600 K": 0.804}}, "dielectric_response": {"method": "Perturbation theory in r²SCAN+rVV10 by our DFT code, on a shifted 2×2×2 mesh, with the ions' part from the harmonic modes at Γ. One soft mode can dominate that part in a cell.", "known_error": "These weren't themselves checked against measurements. In 356 oxide cells both constants were a median 2% above those of a method in VASP, whose static constant erred by about 25% against measured oxides. That one was 1.6 to 1.8 times too high for five of nine films with much La or Zr, and only 0.4 to 0.6 of the four highest measured constants, those of Nb₂O₅, SrTa₂O₆, LaLuO₃ and a bismuth borate.", "electronic_dielectric_constant": 4.25, "static_dielectric_constant": 23.2, "mean_born_charges_e": {"Ga": 3.45, "Nb": 5.8, "O": -2.47, "Ta": 6.3, "Zr": 5.35}}, "run_times": ["r²SCAN+rVV10 relaxation, perturbation theory with a field and Allen–Feldman sums in our DFT code (98 atoms): 644 s on 16 vCPUs (AMD EPYC)."]}